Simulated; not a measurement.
{"formula": "Na2TcI6", "space_group": "R-3", "property": "magnetic ground state among collinear orders", "method": {"name": "r²SCAN+rVV10", "program": "dft", "known_error": "On insulators without a U in our tests, it told rightly whether a magnet has a net moment or is an antiferromagnet in 124 of 135, missed measured ordered moments by 0.4 μB on average, and gave an order to 9 of 22 that really have none. Its competing phases and elements may have used any of our builds. Put on one zero, their energies agreed within 0.13 meV per atom in nine of ten, but about one magnetic run in fifty ended in another state."}, "notes": ["The moments are spins alone, and a site's is that within a sphere whose radius is about 0.4 of its atom's shortest bond. That holds only a third to three quarters of a 4d or 5d ion's spin.", "The values with spin–orbit coupling rest on a further run, with no atom moved and the spins started along c. All the others leave it out.", "Without a U, the gap in r²SCAN+rVV10 of a compound with moments on an open d shell can be several times too narrow.", "With spin–orbit coupling a gap in r²SCAN+rVV10 is usually too narrow, so it needn't be nearer the real one than the gap without."], "caution": "Some of these results are doubtful; see the notes after them.", "values": {"magnetic_order": "antiferromagnetic", "kind_of_order_is_decided_in_this_method": true, "net_moment_μB_per_formula_unit": 0.0, "site_moments_μB": {"Tc": [2.37, -2.37]}, "with_spin_orbit": {"sizes_of_spin_moments_μB": {"Tc": 2.36}}, "without_it_on_the_same_k_points": {"sizes_of_spin_moments_μB": {"Tc": 2.37}}, "list_of_orders": [{"order": "the ground state's order (spins opposed in 2/3 of the Tc–Tc pairs at 7.55 Å and 2/3 at 7.85 Å)", "energy_meV_per_magnetic_atom": -8.2}, {"order": "spins opposed in 2/3 of the Tc–Tc pairs at 7.55 Å and 1/3 at 7.85 Å", "energy_meV_per_magnetic_atom": -6.9}, {"order": "spins opposed in none of the Tc–Tc pairs at 7.55 Å and all at 7.85 Å", "energy_meV_per_magnetic_atom": -3.0}, {"order": "parallel spins", "energy_meV_per_magnetic_atom": 0}]}, "structure": {"cell": {"a": 7.55, "c": 19.514}, "sites": [["Na", "6c", 0, 0, 0.3195], ["Tc", "3a", 0, 0, 0], ["I", "18f", 0.0275, 0.3069, 0.0835]], "relaxed_in": "r²SCAN+rVV10", "starting_structure": "a calculated one, made by putting other elements into a structure from the Materials Project or the Crystallography Open Database and relaxing it with the learned potential PET-OMat"}, "ground_state": {"method": "r²SCAN+rVV10", "program": "dft", "energy_above_hull_meV_per_atom": 9}, "notes_on_the_results": {"notes": ["By their coarse meshes of k-points, the list's energies can be several meV off.", "Spins are opposed in 2/3 of the Tc–Tc pairs at 7.55 Å and in 2/3 at 7.83 Å. The spins form alternating (012) layers, 5.4 Å apart. With its spins parallel, the net moment is 3.00 μB per formula unit, which counts the spin outside the spheres too.", "This is the lowest state found from nine collinear starts. The list's distances and energies, per Tc, are from rougher runs with fewer k-points, on the structure relaxed from parallel spins. With the two compared states relaxed and with the full k-points, this state lies 8.4 meV per Tc below parallel spins. The list leaves out the state without moments, which lies at +1375.", "The ground state's band edges weren't searched for again with spin–orbit coupling, so its gap with that may be too wide."]}}